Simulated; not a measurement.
{"formula": "CaAl2As2O7", "space_group": "R32", "property": "band gap", "method": {"name": "HSE06, without phonons or spin–orbit coupling, but for the values that name the coupling", "program": "dft"}, "notes": ["HSE06's band edges were sought on its k-mesh, at points where the ground state's bands lie at or near their edges, and where its own levels pointed to a narrower gap. So a place that symmetry doesn't fix is usually taken from those bands, and is only rough.", "Coordinates of k are in the reciprocal axes of the conventional cell."], "values": {"band_gap_eV": 5.54, "gap_type": "indirect", "valence_top_at": "Γ", "conduction_bottom_at": "near k = (0.34, 0.34, 0)", "least_direct_gap_eV": 5.66, "least_direct_gap_at": "near k = (0.3, 0.38, 0.4)", "band_gap_with_spin_orbit_eV": 5.54}, "structure": {"cell": {"a": 5.112, "c": 22.973}, "sites": [["Ca", "3a", 0, 0, 0], ["Al", "6c", 0, 0, 0.4262], ["As", "6c", 0, 0, 0.2293], ["O", "3b", 0, 0, 0.5], ["O", "18f", 0.0134, 0.3859, 0.9352]], "relaxed_in": "r²SCAN", "starting_structure": "a calculated one from the Open Quantum Materials Database"}, "ground_state": {"method": "r²SCAN", "program": "dft", "energy_above_hull_meV_per_atom": 18, "band_gap_eV": 4.69, "magnetic_order": "none"}, "notes_on_the_results": {"notes": ["Spin–orbit coupling doesn't change the gap in r²SCAN on this structure, and so is taken not to change HSE06's."], "on_the_method": {"known_error": "In our tests on crystals other than halides to which it gave 4 to 6 eV, HSE06 missed 14 measured band gaps by 0.4 eV on average, nearly always too narrow, and 28 edges of absorption by as much, either way."}}, "run_times": {"this_property": ["HSE06 single point with band energies (12 atoms, 32 k-points, bands at 2 k-points): 16 s on 16 vCPUs (AMD EPYC).", "r²SCAN+SOC single point with band energies (12 atoms, 49 k-points, with a search for the band edges over many further k-points): 21 s on 16 vCPUs (AMD EPYC).", "Together these used 9.9 vCPU-minutes.", "Of these, the runs added for a study of the band edges with spin–orbit coupling (methods run: r²SCAN+SOC) used 5.6 vCPU-minutes.", "A calculation may also rest on runs that weren't added for it."]}}